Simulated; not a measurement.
{"formula": "K2LiMnCl5", "space_group": "Cmc2_1", "property": "refractive index and optical absorption", "method": {"name": "r²SCAN+U+rVV10 by independent particles, moved to HSE06's gap, without excitons, local fields, phonons or spin–orbit coupling", "program": "dft", "known_error": "We have no test on magnets, and in our tests on 54 other crystals with direct gaps over 1.2 eV, it missed the refractive index measured below the gap by 3% on average."}, "notes": ["In a magnet one shift for all transitions is crude, and those within an ion's own shell, which colour many such crystals, are missing.", "The onsets share the error of HSE06's gap. We have no test on such salts of divalent manganese, and in our tests on ten ionic halides without moments, to which it gave 4 to 6 eV, HSE06 was 1.1 to 2.6 eV narrower than the measured band gap.", "The remaining notes are on the crystal's structure and ground state.", "In our tests on five chlorides and bromides, the gap in r²SCAN with a U was up to 1.5 eV too narrow.", "r²SCAN+U+rVV10 can choose the wrong magnetic order, or give one to a crystal that really has none."], "structure": {"cell": {"a": 4.057, "b": 18.106, "c": 12.006}, "sites": [["K", "4a", 0, 0.1242, 0], ["K", "4a", 0, 0.1178, 0.3747], ["Li", "4a", 0, 0.2318, 0.669], ["Mn", "4a", 0, 0.4138, 0.2148], ["Cl", "4a", 0, 0.036, 0.634], ["Cl", "4a", 0, 0.3003, 0.326], ["Cl", "4a", 0, 0.3115, 0.0546], ["Cl", "4a", 0, 0.3553, 0.6846], ["Cl", "4a", 0, 0.4857, 0.3856]], "relaxed_in": "r²SCAN+U+rVV10 (U = 1.7 eV on Mn)", "starting_structure": "a calculated one from the Alexandria database"}, "values": {"refractive_index_at_long_wavelengths": 1.66, "electronic_permittivity": 2.76, "refractive_index_at_589_nm": 1.68, "refractive_index_at_589_nm_by_polarisation": {"along a": 1.68, "along b": 1.68, "along c": 1.69}, "birefringence_at_long_wavelengths": 0.008, "birefringence_at_589_nm": 0.008, "abbe_number": 46, "onset_of_direct_absorption_at_1_per_μm_eV": 5.5, "onset_above_band_gap_eV": 0.15, "onset_of_direct_absorption_at_10_per_μm_eV": 6.37, "direct_absorption_at_589_nm_per_μm": 0, "efficiency_of_an_ideal_solar_cell_0.5_μm_thick_by_direct_absorption_percent": 0.0}, "ground_state": {"method": "r²SCAN+U+rVV10", "program": "dft", "energy_above_hull_meV_per_atom": 45, "magnetic_order": "antiferromagnetic"}, "notes_on_the_results": {"notes": ["Every transition is moved up by 0.91 eV, which makes the least direct gap 5.39 eV, as in HSE06. The band gap in HSE06 is 5.35 eV, and without phonons nothing is absorbed between the two.", "The transition across r²SCAN+U+rVV10's least direct gap is forbidden or nearly so: its Kane energy 2|p|²/m is under 0.01 eV. The first transition at that point whose mean Kane energy is 1 eV or more lies 1.86 eV higher.", "The polarisations' onsets lie close together: their spread, from where one reaches 1 per μm to where all do, is 0.04 eV.", "Up to 12 eV, the mean ε₂, smoothed by 0.1 eV, has peaks of 1.6 at 7.5 eV and 4.3 at 10.0 eV."]}, "run_times": {"this_property": ["HSE06 single point with band energies (36 atoms, 6 k-points, bands at 6 k-points, spin-polarised): 71 s on 32 vCPUs (Intel Xeon).", "r²SCAN+U+rVV10 single point with independent-particle optics (36 atoms, 40 k-points, 323 bands, k·p interpolation between the k-points, spin-polarised): 6.6 min on 16 vCPUs (Intel Xeon).", "r²SCAN+U+rVV10 single point with independent-particle optics (36 atoms, 40 k-points, 1 k-point for the optics, 101 empty bands, spin-polarised): 3.0 min on 16 vCPUs (Intel Xeon).", "Together these used 3.2 vCPU-hours."]}}